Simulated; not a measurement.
{"formula": "ErCu2Si2", "space_group": "I4/mmm", "property": "surface energy and work function", "of": {"face": "(1 0 1)", "terminations": ["Er, with Cu at 0.91 Å beneath it as cut", "Cu, with Si at 0.48 Å beneath it as cut"]}, "method": {"name": "r²SCAN on a slab", "program": "our DFT code", "known_error": "In our r²SCAN tests, work functions were 0.2 eV too low on average and up to 0.7 (37 faces of 16 crystals), and five elements' mean surface energies within 21% of measurement; compounds' are untested."}, "notes": ["The surface stress is rough: in our test on one face of a metal, it went from 0.8 to 1.9 N/m with the mesh and the thickness.", "The cut breaks 19.1 Er–Cu (3.16 Å), 19.1 Er–Si (3.01 Å), 9.6 Cu–Cu (2.78 Å) and 9.6 Cu–Si (2.36 Å) bonds per nm², for the two new faces together.", "The slab's two sides differ, so its energy and stress are their means, and any pair of numbers is in the order of the terminations.", "The slab is bare and stoichiometric. A learned potential (PET-OMat) chose its cut and starting positions, from which r²SCAN relaxed it, with its middle held. A reconstruction may have been missed, and no other thickness was tried.", "The remaining notes are on the crystal's structure and ground state.", "Er is calculated as trivalent, with its 4f electrons held in the core, so their moment and levels are left out. Its PAW file is pslibrary's, regenerated with an added f projector that was set by agreement with VASP."], "values": {"mean_surface_energy_J_per_m2": 1.82, "work_function_eV": [2.61, 4.85], "mean_tensile_surface_stress_averaged_over_directions_N_per_m": 0.7, "outer_atoms_move_out_from_slab_middle_A": [{"Er": -0.24}, {"Cu": -0.31}]}, "structure": {"cell": {"a": 3.927, "c": 9.907}, "sites": [["Er", "2a", 0, 0, 0], ["Cu", "4d", 0, 0.5, 0.25], ["Si", "4e", 0, 0, 0.3825]], "relaxed_in": "r²SCAN", "starting_structure": "a calculated one from the Materials Project", "slab": {"atoms": 20, "thickness_A": 14.6, "surface_cell": {"a": 3.93, "b": 5.68, "gamma": 110.2}}}, "ground_state": {"method": "r²SCAN", "program": "our DFT code", "energy_above_hull_meV_per_atom": 0, "magnetic_order_without_4f_moments": "none"}, "notes_on_the_results": {"notes": ["Another cut of this face gives 1.73 J/m²."]}, "run_times": {"this_property": ["The learned potential PET-OMat, first guess at the structure, which DFT may not use (5 atoms): 7 s on 4 vCPUs (AMD EPYC).", "The learned potential PET-OMat, screening and relaxations of candidate slabs, 3 runs (at most 112 atoms): from 32 s (1 face) to 4.0 min (13 faces) on 16 vCPUs, summing to 5.1 min.", "Our DFT code, r²SCAN relaxation in a fixed cell, 5 runs (cell with vacuum): from 26 s (15 atoms, 100 k-points, 5 steps) to 73 s (40 atoms, 40 k-points, 4 steps) on 16 vCPUs, summing to 4.1 min.", "Our DFT code, r²SCAN single point, 6 runs: from 20 s (10 atoms, 1,372 k-points) to 85 s (40 atoms, 84 k-points, cell with vacuum) on 16 vCPUs (AMD EPYC), summing to 4.7 min.", "Our DFT code, r²SCAN single point, 4 runs: from 14 s (5 atoms, 14×14×14 k-mesh) to 58 s (15 atoms, 196 k-points, cell with vacuum) on 4 vCPUs (AMD EPYC), summing to 2.8 min.", "Together these used 3.9 vCPU-hours.", "These runs were for 5 cuts of its faces together."]}}